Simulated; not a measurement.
{"formula": "MgZn3Se4", "space_group": "P-43m", "property": "point defect", "of": {"defect": "Zn on Se's site"}, "method": {"name": "HSE06 supercell at one k-point, with the atoms relaxed from where r²SCAN left them after a search in PBEsol, and corrected for its size, with r²SCAN's changes of energy in a larger supercell of 96 atoms", "program": "VASP 6.6.1, with our DFT code for the band gap and the permittivities, and pydefect 0.10.1 for the correction", "known_error": "This sort of defect wasn't checked systematically, but donors' levels deeper than 0.1 eV were 0.3 eV from measured ones on average, and anion vacancies' 0.5 eV; those tests had no larger supercell and no relaxation in the hybrid."}, "notes": ["Only the nearest neighbours are listed, so longer bonds may be left out.", "The remaining notes are on the crystal's structure and ground state.", "The gap in r²SCAN is typically 20 to 30% too narrow, by our tests."], "caution": "Some of these results are doubtful; see the notes after them.", "structure": {"cell": {"a": 5.738}, "sites": [["Mg", "1a", 0, 0, 0], ["Zn", "3c", 0, 0.5, 0.5], ["Se", "4e", 0.2562, 0.2562, 0.2562]], "relaxed_in": "r²SCAN", "starting_structure": "an ordered model of a disordered alloy, made by putting other elements into a structure from the Materials Project or the Crystallography Open Database and relaxing it with the learned potential PET-OMat"}, "values": {"host_band_gap_eV": 2.63, "stable_charges": [2, 1, 0, -1], "transition_levels": [{"charges": "+2/+1", "above_valence_band_eV": 1.65, "below_conduction_band_eV": 0.99}, {"charges": "+1/0", "above_valence_band_eV": 1.75, "below_conduction_band_eV": 0.89}, {"charges": "0/-1", "above_valence_band_eV": 2.48, "below_conduction_band_eV": 0.16}], "capture_of_a_carrier": {"charge_before": 1, "captures": "hole", "zero_phonon_line_eV": 1.65, "relaxation_energy_eV": 0.65, "mean_phonon_energy_meV": 19, "huang_rhys_factor": 34.9, "classical_barrier_to_nonradiative_capture_eV": 0.38, "emission_peak_if_radiative_eV": 0.99, "emission_width_at_300_K_eV": 0.44}}, "ground_state": {"method": "r²SCAN", "program": "our DFT code", "energy_above_hull_meV_per_atom": 14, "magnetic_order": "none"}, "notes_on_the_results": {"notes": ["Charges from +2 to −4 were calculated, in a supercell of 48 atoms whose images lie 9.9 Å apart. There, at one mean-value k-point, away from Γ, VASP relaxed 28 defect structures with PBEsol, and then, with r²SCAN, the best at each charge that the defect held. A relaxation stops, often at its first step in the second functional, once it is predicted to gain under 4 meV more in the first or 8 meV in the second, and that gain is counted. One that runs out of steps may have up to 50 meV left. The size correction (after Kumagai and Oba) uses a static permittivity of 8.8.", "VASP then relaxed the perfect cell and seven of the defect's structures in HSE06, on the same lattice. The perfect cell's atoms moved by up to 0.01 Å, which gained 0.00 eV, and the defect's structures were given the same moves beforehand. The valence-band top is the perfect cell's highest level, moved by r²SCAN's step from its k-point to the true top, and the gap of 2.6 eV is HSE06's by our DFT code.", "With r²SCAN, VASP also relaxed the states that are stable or nearly so in a larger supercell, of 96 atoms whose images lie 14.1 Å apart, and corrected them likewise. That changed their energies by −0.07 eV at +2, +0.02 eV at +1, +0.13 eV at 0, +0.02 eV at −1 and +0.09 eV at −2. HSE06 wasn't run in that cell, and its energies at those charges are given the same changes. A still larger cell might move a level by up to as much again, either way.", "As the Fermi level rises through the gap, the defect's charge goes from +2 to +1, then 0, then −1. (+2/+1) lies 1.65 eV above the valence-band top and 0.99 eV below the conduction-band bottom. (+1/0) lies 1.75 eV above the valence-band top and 0.89 eV below the conduction-band bottom. (0/−1) lies 2.48 eV above the valence-band top and 0.16 eV below the conduction-band bottom.", "Counting from the valence-band top, the study from r²SCAN's energies, in the same gap, has (+2/+1) at 1.45 eV; (+1/0) at 1.67 eV; (0/−1) at 2.29 eV.", "At a charge of −1, with one unpaired electron and 64% of the atoms' spin on three Zn, it has 3 Zn at 2.39 to 2.42 Å and 1 Mg at 2.68 Å, where Se had 3 Zn at 2.47 Å and 1 Mg at 2.54 Å, and lies 0.5 Å off the site, and one Zn atom has moved 1.0 Å off its site. At a charge of 0, it has 3 Zn at 2.38 to 2.55 Å and 1 Mg at 2.81 Å, where Se had 3 Zn at 2.47 Å and 1 Mg at 2.54 Å, and lies 0.6 Å off the site, and one Zn atom has moved 1.0 Å off its site. At a charge of +1, with one unpaired electron and 64% of the atoms' spin on three Zn, it has 3 Zn at 2.52 to 2.95 Å and 1 Mg at 2.99 Å, where Se had 3 Zn at 2.47 Å and 1 Mg at 2.54 Å, and lies 0.5 Å off the site. At a charge of +2, it has 3 Zn at 2.77 to 2.80 Å and 3 Se at 3.11 to 3.14 Å, where Se had 3 Zn at 2.47 Å and 1 Mg at 2.54 Å (of which 1 Mg is now 3.68 Å away), and lies 1.0 Å off the site.", "At a charge of −2 it can rearrange, but the best such structure that was found misses being stable by 0.43 eV where it comes nearest: it has 3 Zn at 2.32 to 2.39 Å and 1 Mg at 2.56 Å, where Se had 3 Zn at 2.47 Å and 1 Mg at 2.54 Å, and lies 0.5 Å off the site, and one Zn atom has moved 0.9 Å off its site.", "The defect's own relaxation in HSE06 gained 0.02 eV at +2, 0.02 eV at +1, 0.02 eV at 0, 0.02 eV at −1, 0.02 eV at −2, 0.02 eV at −3 and 0.06 eV at −4.", "At a charge of +1 the defect can capture a hole from the valence-band top, which frees 1.65 eV. The atoms then move, by 6.3 amu^½ Å in mass-weighted distance, and give 0.65 eV to phonons, so the emission peaks at 0.99 eV. Of that relaxation, 0.13 eV is the correction for the cell's size, mostly for the ions' polarisation beyond it. The motion and its forces are only those within the cell. By the forces that set off that motion, the phonons' mean energy is 19 meV, and so the Huang–Rhys factor is 35. That makes the band 0.26 eV wide at half its height in the cold, and 0.44 eV at 300 K. The two states' parabolas cross 0.38 eV up, which is the classical barrier to capture without light. Any error in HSE06's gap passes into these energies. Stiff modes rule the phonons' mean energy, so the Huang–Rhys factor is a lower bound. In our one test, HSE06 put the emission of C in GaN 0.6 eV too low.", "The charge +1 is stable by only 0.05 eV, which is within this method's error, so it may not be stable at all. HSE06 often makes so wide a gap too narrow, by a few tenths of an eV or, in the widest, by over 2 eV, so levels may lie further from one edge or both than is given, and one just inside the true gap may be missed.", "Another form of this crystal is 2 meV per atom lower, so this one may be unstable to a distortion that this supercell can't hold."]}, "run_times": {"this_property": ["Our DFT code, r²SCAN single point (8 atoms, 54 k-points): 3 s on 4 vCPUs (AMD EPYC 9R45).", "Our DFT code, HSE06 single point (8 atoms, 54 k-points): 18 s on 16 vCPUs (AMD EPYC).", "Our DFT code, r²SCAN single point with band energies (8 atoms, 5×5×5 k-mesh, bands at 4 k-points): 8 s on 4 vCPUs (AMD EPYC).", "Our DFT code, r²SCAN DFPT Γ-point phonons, permittivity and Born charges with their ground state (8 atoms, 5×5×5 k-mesh, further k-points of its own for the field's response): 76 s on 4 vCPUs (Intel Xeon 6975P-C).", "pydefect, finite-size charge corrections, 40 runs: 2 to 4 s each on 4 vCPUs, summing to 92 s.", "Its runs, timed or not, include those on the perfect crystal, and the semilocal search for the defect's structures."]}}